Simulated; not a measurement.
{"formula": "Li6CoO4", "space_group": "P4_2/nmc", "property": "lattice thermal conductivity", "of": {"temperature_K": 300}, "method": {"name": "the phonons' Boltzmann equation with three-phonon, four-phonon and isotope scattering but none by spins, and wave-like tunnelling between branches, on forces from r²SCAN+U", "program": "The DFT code, phono3py 4.13 and FourPhonon 1.3, with our own scripts for the force constants", "known_error": "In our test of r²SCAN near 300 K on 44 crystals that are bonded in three dimensions, it lay typically 13% above single crystals' measured values and 50% above polycrystals', and one in ten was off by a factor of 2. None of those was a metal or a magnet, or held hydrogen."}, "notes": ["The crystal is taken as perfectly ordered, and any mixing of its elements on one kind of site, as in a solid solution, would usually lower the conductivity, and greatly if their masses differ widely.", "The conductivity is a mean over directions, for the perfect lattice as it is at 0 K, whether or not that survives to this temperature.", "The force constants were fitted to the forces in 32 randomly displaced supercells, with Born charges found by perturbation theory with PBEsol+U, on the crystal as relaxed in that, with a U of 3.32 eV on Co.", "The strongest bonds set the cubic forces' share, which says little of a loosely held atom.", "The carriers' medians are weighted by the heat that each mode carries, and that of the free path needn't be the product of the other two. These medians follow whichever modes still carry the heat, so more scattering can raise them.", "Branches are counted from the lowest at each wavevector.", "The phonons' mesh has 225 wavevectors, and a listed mode's share of the heat is that of all its equivalent wavevectors together. The modes nearest Γ also stand for the longer waves that the mesh misses, so their shares, and those of the lowest frequencies, depend on the mesh.", "Tunnelling between branches is in the conductivity, and is left out of the shares of the heat and of the medians.", "An element's sites are numbered in the order in which the structure lists them.", "The heat capacity and the diffusivity too are the vibrations' alone.", "Wavevectors q are in the reciprocal axes of the conventional cell.", "The remaining notes are on the crystal's structure and ground state.", "In our tests on oxides, the gap in r²SCAN with a U missed measured ones by 0.5 eV on average, and was about as often too wide as too narrow.", "r²SCAN+U can choose the wrong magnetic order, or give one to a crystal that really has none."], "caution": "The crystal's structure or ground state is in some doubt; see the notes after the results.", "structure": {"origin_choice": 2, "cell": {"a": 6.503, "c": 4.622}, "sites": [["Li", "4d", 0.25, 0.25, 0.2055], ["Li", "8f", 0.5318, 0.4682, 0.25], ["Co", "2a", 0.75, 0.25, 0.75], ["O", "8g", 0.25, 0.0142, 0.4666]], "relaxed_in": "r²SCAN+U (U = 2.3 eV on Co)", "starting_structure": "a calculated one from the Materials Project"}, "values": {"conductivity_W_per_m_K": 5.8, "conductivity_by_axis_W_per_m_K": {"a": 5.5, "b": 5.5, "c": 6.3}, "isotopically_pure_conductivity_W_per_m_K": 5.9, "conductivity_in_100_nm_grains_W_per_m_K": 4.4, "conductivity_by_axis_within_one_100_nm_grain_W_per_m_K": {"a": 4.3, "b": 4.3, "c": 4.8}, "frequency_below_which_heat_is_carried_in_100_nm_grains_cm-1": {"50%": 105, "90%": 350}, "percent_of_heat_by_the_lowest_three_branches_in_100_nm_grains": 67, "lattice_thermal_diffusivity_mm2_per_s": 1.7, "isochoric_heat_capacity_MJ_per_m3_K": 3.37, "heat_carriers": {"median_free_path_nm": 25, "median_speed_km_per_s": 4.2, "median_lifetime_ps": 4.6, "percent_of_heat_capacity_that_carries_half_the_heat": 0.66}, "frequency_below_which_heat_is_carried_cm-1": {"50%": 96, "90%": 305}, "percent_of_heat_by_frequency_cm-1": {"0 to 50": 13, "50 to 100": 45, "100 to 150": 20, "150 to 200": 5, "200 to 250": 4, "250 to 300": 4, "300 to 350": 3, "350 to 400": 2, "400 to 450": 1, "over 450": 4}, "percent_of_heat_by_branch": {"1": 24, "2": 26, "3": 26, "4": 2, "5": 3, "6": 1, "7 to 66": 18}, "modes_that_carry_the_most_heat": [{"branch": 1, "at": "q = (1/5, 0, 0)", "equivalent_wavevectors": 4, "frequency_cm-1": 47, "speed_km_per_s": 4.4, "lifetime_ps": 25, "percent_of_heat": 7.2}, {"branch": 3, "at": "q = (0, 0, 1/9)", "equivalent_wavevectors": 2, "frequency_cm-1": 63, "speed_km_per_s": 7.4, "lifetime_ps": 24, "percent_of_heat": 6.8}, {"branch": 2, "at": "q = (1/5, 0, 1/9)", "equivalent_wavevectors": 8, "frequency_cm-1": 61, "speed_km_per_s": 4.4, "lifetime_ps": 15, "percent_of_heat": 6.7}, {"branch": 3, "at": "q = (1/5, 0, 0)", "equivalent_wavevectors": 4, "frequency_cm-1": 79, "speed_km_per_s": 7.3, "lifetime_ps": 7.5, "percent_of_heat": 5.9}, {"branch": 3, "at": "q = (1/5, 0, 1/9)", "equivalent_wavevectors": 8, "frequency_cm-1": 99, "speed_km_per_s": 6.8, "lifetime_ps": 4.6, "percent_of_heat": 4.9}, {"branch": 1, "at": "q = (1/5, 0, 1/9)", "equivalent_wavevectors": 8, "frequency_cm-1": 59, "speed_km_per_s": 4.2, "lifetime_ps": 9.4, "percent_of_heat": 4.0}, {"branch": 2, "at": "q = (1/5, 0, 0)", "equivalent_wavevectors": 4, "frequency_cm-1": 48, "speed_km_per_s": 4.6, "lifetime_ps": 9.4, "percent_of_heat": 3.0}, {"branch": 2, "at": "q = (1/5, 1/5, 1/9)", "equivalent_wavevectors": 8, "frequency_cm-1": 76, "speed_km_per_s": 4.2, "lifetime_ps": 7.5, "percent_of_heat": 2.8}], "heat_capacity_weighted_anharmonic_linewidth_percent_of_frequency": 2.7, "cubic_forces_at_classical_thermal_displacements_percent_of_harmonic": 20, "four_phonon_percent_of_heat_carrying_phonons_scattering": 7, "tunnelling_percent_of_conductivity": 12}, "ground_state": {"method": "r²SCAN+U", "program": "dft", "energy_above_hull_meV_per_atom": 0, "magnetic_order": "antiferromagnetic"}, "notes_on_the_results": {"notes": ["The forces are those of the antiferromagnetic state that was calculated, at 0 K. Its spins or orbitals then have less symmetry than the crystal, so the fit averages the force constants over their domains, and misses the harmonic forces by 0.2%. Heat that the spins carry is left out, and so is their scattering of phonons. That scattering would lower the lattice's part, above all where the spins are disordered. In our test at 300 K, MnF₂, MnO and MnTe, and NiO and Fe₂O₃ with a U, came out at 0.7 to 1.4 times their measured conductivities, but Cr₂O₃ at 3.4 times.", "The conductivity would be 7% higher without four-phonon scattering, and unchanged in the relaxation-time approximation.", "Our own correction for the longest sound waves, which phono3py's mesh samples poorly, gives 17% of the conductivity.", "The grains' walls are taken to scatter every phonon. The conductivity in grains includes 0.71 W/(m K) of tunnelling, which was calculated again with the walls' scattering added to the modes' widths. The values by axis within one grain include tunnelling.", "Tunnelling isn't calculated again for the mean values without four-phonon scattering and with one isotope of each element, but is held at 0.70 W/(m K).", "By the fitted force constants, the lowest optical mode at Γ is 153 cm⁻¹, moving the atoms mostly along c, with 93% of its kinetic energy on Co; and the lowest mode of the waves that double the cell, at X, is 107 cm⁻¹, moving the atoms mostly perpendicular to c, with 49% of its kinetic energy on Co, 32% on O and 19% on Li (15% on Li2). A mode can be low because its atoms are heavy, so these shares needn't show which atom is held most loosely.", "A separate calculation of its harmonic spectrum, by frozen waves, found no imaginary mode at its own wavevectors.", "The remaining notes are on the crystal's structure and ground state.", "The lowest calculated mixture of competing phases rests on the fitted energy of Co, with which that metal's compounds are usually off by 0.1 eV for each of its atoms, and seldom by over 0.3. Alloys and other metal-rich compounds of Co are left out in r²SCAN+U, and one of them might lower the mixture."]}, "run_times": {"this_property": ["Drawing of randomly displaced supercells: 3 s on 4 vCPUs (AMD EPYC).", "r²SCAN+U single point, 36 runs (spin-polarised): from 24 s (176 atoms, 2 k-points) to 2.8 min (220 atoms, 2×2×2 k-mesh) on 16 vCPUs, summing to 31 min.", "PBEsol+U single point, 2 runs (44 atoms, 3×3×3 k-mesh, spin-polarised): 12 to 16 s each on 4 vCPUs (AMD EPYC).", "PBEsol+U single point (44 atoms, 5×5×5 k-mesh, spin-polarised): 13 s on 16 vCPUs (AMD EPYC).", "PBEsol+U search for the lowest filling of the orbitals (44 atoms, 2×2×2 k-mesh, spin-polarised, light settings): 52 s on 4 vCPUs (AMD EPYC).", "PBEsol+U relaxation (44 atoms, 3×3×3 k-mesh, spin-polarised, 5 steps): 12 s on 16 vCPUs (AMD EPYC).", "PBEsol+U single point with band energies, 2 runs (44 atoms, 5×5×5 k-mesh, spin-polarised): 13 s (bands at 3 k-points) and 27 s (bands at 44 k-points) on 16 vCPUs (AMD EPYC).", "PBEsol+U DFPT permittivity and Born charges with their ground state (44 atoms, 45 k-points, further k-points of its own for the field's response, spin-polarised): 56 s on 16 vCPUs (AMD EPYC).", "phono3py and FourPhonon, phonon Boltzmann transport with three-phonon scattering and randomly sampled four-phonon processes, after a fit of force constants to given forces (22 atoms, 225 three-phonon q-points): 2.3 min on 16 vCPUs (AMD EPYC).", "Together these used 9.4 vCPU-hours."]}}